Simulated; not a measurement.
{"material": "amorphous Ba₀.₈Nb₀.₂O₁.₃ on GaN", "family": "amorphous insulators on GaN and silicon carbide", "design": {"channel": "GaN", "host": "Ba", "guest": "Nb", "share": 0.2, "nitrogen": 0}, "what": "one periodic stack of amorphous Ba₀.₈Nb₀.₂O₁.₃ and GaN(0001), with two interfaces", "formula": "Ba32Ga120Nb8H18N120O61", "method": "Quenched from the melt with the learned potential PET-MAD, and partly relaxed in r²SCAN with the channel's inner planes held. The barriers use this stack's line-up, HSE06 edges for the channel, and dielectric-dependent PBE0 edges for the vibrating glass. The channel is two mirrored halves, whose backs are capped with hydrogen and face each other across a gap.", "check_against_measurements": {"summary": "Barriers for holes were compared with 18 photoemission values from three groups, mostly of simple oxides on GaN. A change of insulator within one group's values was 0.63 eV off, against 1.03 eV for predicting no change, but among the metal oxides alone it was hardly better than predicting no change. Barriers for electrons failed the same check (1.6 eV off, no better than no change), and oxynitrides, the interface's own dipole and the other properties are unchecked.", "properties": {"barrier for holes": {"bar": "missed, with an error in a change of 0.63 eV, where 0.5 was allowed and predicting no change gives 1.03", "least_change_taken_as_resolved": "0.65 eV"}}, "failed": {"barrier for electrons": "an error in a change of 1.63 eV, against a bar of 0.50 and 1.60 for predicting no change"}}, "known_limit": "Against 12 measured cases on GaN and SiC, ten of this method's conduction edges were within about 0.8 eV, as often high as low. MgO's was about 3 eV too low, and that of an oxide of Al and Ti 1.5 eV too high. So a change in the barrier for electrons between insulators was no better than predicting none.", "caveats": ["By our own rule, a cell is partly crystallised if its cations' strongest Bragg peak is over half a perfect crystal's. Glassy ones have 0.15 to 0.4 of it, and some lie between.", "The hybrid's gaps of these glasses can miss those of real films by about 2 eV either way. Silica's is 9.9 eV against a measured 8.9 (Afanas'ev and Stesmans, 2000), and MgO's barriers on GaN are 2.3 eV for holes and 0.1 for electrons, against a measured 1.2 and 2.8 (Supardan and colleagues, 2019)."], "quench_ps": 13.8, "partly_crystallised": false, "strongest_bragg_peak_of_the_cations": 0.282, "barriers_ev": {"electrons": 1.914, "holes": -0.462}, "r2scan_gap_at_one_k_point_ev": 1.175, "largest_force_left_ev_angstrom": 0.078, "structure_from_learned_potential": {"lattice_angstrom": [[9.567, 5.524, 0.0], [-9.567, 5.524, 0.0], [0.0, 0.0, 51.096]], "sites_fractional": [["Ga", 0.0012, 0.5022, 0.5474], ["Ga", 0.1714, 0.8396, 0.5486], ["Ga", 0.0076, 0.0085, 0.5511], ["Ga", 0.1618, 0.3419, 0.5483], ["Ga", 0.3429, 0.6931, 0.5457], ["Ga", 0.3421, 0.1668, 0.5477], ["Ga", 0.4866, 0.49, 0.5508], ["Ga", 0.6612, 0.821, 0.5514], ["Ga", 0.4886, 0.9777, 0.5456], ["Ga", 0.6693, 0.33, 0.5527], ["Ga", 0.8296, 0.6663, 0.5473], ["Ga", 0.8189, 0.1498, 0.5515], ["N", 0.1652, 0.6703, 0.5355], ["N", 0.3327, 0.9993, 0.5351], ["N", 0.1738, 0.176, 0.5373], ["N", 0.3302, 0.5108, 0.5375], ["N", 0.5155, 0.8332, 0.5322], ["N", 0.5059, 0.3348, 0.5372], ["N", 0.6586, 0.6549, 0.5372], ["N", 0.8335, 0.9916, 0.5382], ["N", 0.6571, 0.1578, 0.5379], ["N", 0.8323, 0.4985, 0.5371], ["N", 0.0006, 0.8374, 0.5374], ["N", 0.9878, 0.327, 0.5376], ["Ga", 0.1662, 0.6672, 0.4974], ["Ga", 0.3331, 0.0001, 0.4972], ["Ga", 0.1672, 0.1673, 0.4986], ["Ga", 0.3339, 0.5015, 0.4985], ["Ga", 0.5027, 0.8335, 0.4958], ["Ga", 0.5021, 0.3344, 0.4988], ["Ga", 0.6647, 0.6655, 0.4988], ["Ga", 0.8328, 0.9982, 0.4995], ["Ga", 0.6662, 0.1665, 0.4991], ["Ga", 0.8321, 0.499, 0.4985], ["Ga", 0.0001, 0.8347, 0.4986], ["Ga", 0.9976, 0.3315, 0.4985], ["N", 0.0, 0.5, 0.4858], ["N", 0.1667, 0.8333, 0.4858], ["N", 0.0, 0.0, 0.4858], ["N", 0.1667, 0.3333, 0.4858], ["N", 0.3333, 0.6667, 0.4858], ["N", 0.3333, 0.1667, 0.4858], ["N", 0.5, 0.5, 0.4858], ["N", 0.6667, 0.8333, 0.4858], ["N", 0.5, 0.0, 0.4858], ["N", 0.6667, 0.3333, 0.4858], ["N", 0.8333, 0.6667, 0.4858], ["N", 0.8333, 0.1667, 0.4858], ["Ga", 0.0, 0.5, 0.4475], ["Ga", 0.1667, 0.8333, 0.4475], ["Ga", 0.0, 0.0, 0.4475], ["Ga", 0.1667, 0.3333, 0.4475], ["Ga", 0.3333, 0.6667, 0.4475], ["Ga", 0.3333, 0.1667, 0.4475], ["Ga", 0.5, 0.5, 0.4475], ["Ga", 0.6667, 0.8333, 0.4475], ["Ga", 0.5, 0.0, 0.4475], ["Ga", 0.6667, 0.3333, 0.4475], ["Ga", 0.8333, 0.6667, 0.4475], ["Ga", 0.8333, 0.1667, 0.4475], ["N", 0.1667, 0.6667, 0.4349], ["N", 0.3333, 1.0, 0.4349], ["N", 0.1667, 0.1667, 0.4349], ["N", 0.3333, 0.5, 0.4349], ["N", 0.5, 0.8333, 0.4349], ["N", 0.5, 0.3333, 0.4349], ["N", 0.6667, 0.6667, 0.4349], ["N", 0.8333, 1.0, 0.4349], ["N", 0.6667, 0.1667, 0.4349], ["N", 0.8333, 0.5, 0.4349], ["N", 0.0, 0.8333, 0.4349], ["N", 1.0, 0.3333, 0.4349], ["Ga", 0.1667, 0.6667, 0.3966], ["Ga", 0.3333, 1.0, 0.3966], ["Ga", 0.1667, 0.1667, 0.3966], ["Ga", 0.3333, 0.5, 0.3966], ["Ga", 0.5, 0.8333, 0.3966], ["Ga", 0.5, 0.3333, 0.3966], ["Ga", 0.6667, 0.6667, 0.3966], ["Ga", 0.8333, 1.0, 0.3966], ["Ga", 0.6667, 0.1667, 0.3966], ["Ga", 0.8333, 0.5, 0.3966], ["Ga", 0.0, 0.8333, 0.3966], ["Ga", 1.0, 0.3333, 0.3966], ["N", 0.0, 0.5, 0.3841], ["N", 0.1667, 0.8333, 0.3841], ["N", 0.0, 0.0, 0.3841], ["N", 0.1667, 0.3333, 0.3841], ["N", 0.3333, 0.6667, 0.3841], ["N", 0.3333, 0.1667, 0.3841], ["N", 0.5, 0.5, 0.3841], ["N", 0.6667, 0.8333, 0.3841], ["N", 0.5, 0.0, 0.3841], ["N", 0.6667, 0.3333, 0.3841], ["N", 0.8333, 0.6667, 0.3841], ["N", 0.8333, 0.1667, 0.3841], ["Ga", 0.0, 0.5, 0.3458], ["Ga", 0.1667, 0.8333, 0.3458], ["Ga", 0.0, 0.0, 0.3458], ["Ga", 0.1667, 0.3333, 0.3458], ["Ga", 0.3333, 0.6667, 0.3458], ["Ga", 0.3333, 0.1667, 0.3458], ["Ga", 0.5, 0.5, 0.3458], ["Ga", 0.6667, 0.8333, 0.3458], ["Ga", 0.5, 0.0, 0.3458], ["Ga", 0.6667, 0.3333, 0.3458], ["Ga", 0.8333, 0.6667, 0.3458], ["Ga", 0.8333, 0.1667, 0.3458], ["N", 0.1667, 0.6667, 0.3333], ["N", 0.3333, 1.0, 0.3333], ["N", 0.1667, 0.1667, 0.3333], ["N", 0.3333, 0.5, 0.3333], ["N", 0.5, 0.8333, 0.3333], ["N", 0.5, 0.3333, 0.3333], ["N", 0.6667, 0.6667, 0.3333], ["N", 0.8333, 1.0, 0.3333], ["N", 0.6667, 0.1667, 0.3333], ["N", 0.8333, 0.5, 0.3333], ["N", 0.0, 0.8333, 0.3333], ["N", 1.0, 0.3333, 0.3333], ["H", 0.3333, 1.0, 0.3133], ["H", 0.1667, 0.1667, 0.3133], ["H", 0.3333, 0.5, 0.3133], ["H", 0.5, 0.8333, 0.3133], ["H", 0.6667, 0.6667, 0.3133], ["H", 0.6667, 0.1667, 0.3133], ["H", 0.8333, 0.5, 0.3133], ["H", 0.0, 0.8333, 0.3133], ["H", 1.0, 0.3333, 0.3133], ["Ga", 0.9899, 0.4929, 0.9973], ["Ga", 0.1675, 0.8321, 0.006], ["Ga", 0.9971, 0.0092, 0.9985], ["Ga", 0.1625, 0.3312, 0.9999], ["Ga", 0.3352, 0.6664, 0.9984], ["Ga", 0.3372, 0.1699, 0.9992], ["Ga", 0.4979, 0.5017, 0.9988], ["Ga", 0.6654, 0.8491, 0.003], ["Ga", 0.517, 0.9981, 0.0004], ["Ga", 0.6673, 0.3412, 0.0079], ["Ga", 0.8305, 0.6772, 0.9951], ["Ga", 0.8211, 0.1483, 0.0013], ["N", 0.1617, 0.6603, 0.0113], ["N", 0.342, 0.0004, 0.01], ["N", 0.1695, 0.1673, 0.0123], ["N", 0.33, 0.4987, 0.0122], ["N", 0.4921, 0.8283, 0.015], ["N", 0.499, 0.3372, 0.0136], ["N", 0.6641, 0.6739, 0.0106], ["N", 0.8351, 0.998, 0.0161], ["N", 0.6673, 0.1743, 0.0138], ["N", 0.8333, 0.5112, 0.0118], ["N", 0.0015, 0.839, 0.0107], ["N", 0.9906, 0.3251, 0.011], ["Ga", 0.1668, 0.6638, 0.0507], ["Ga", 0.3361, 0.0019, 0.0508], ["Ga", 0.1663, 0.1667, 0.0504], ["Ga", 0.3332, 0.5, 0.0503], ["Ga", 0.4985, 0.8317, 0.0521], ["Ga", 0.4979, 0.3342, 0.0518], ["Ga", 0.6664, 0.6672, 0.0498], ["Ga", 0.8341, 0.9998, 0.0527], ["Ga", 0.6671, 0.1663, 0.0522], ["Ga", 0.8365, 0.5045, 0.0509], ["Ga", 0.9976, 0.8342, 0.0504], ["Ga", 0.9991, 0.3322, 0.0501], ["N", 0.0, 0.5, 0.0634], ["N", 0.1667, 0.8333, 0.0634], ["N", 0.0, 0.0, 0.0634], ["N", 0.1667, 0.3333, 0.0634], ["N", 0.3333, 0.6667, 0.0634], ["N", 0.3333, 0.1667, 0.0634], ["N", 0.5, 0.5, 0.0634], ["N", 0.6667, 0.8333, 0.0634], ["N", 0.5, 0.0, 0.0634], ["N", 0.6667, 0.3333, 0.0634], ["N", 0.8333, 0.6667, 0.0634], ["N", 0.8333, 0.1667, 0.0634], ["Ga", 0.0, 0.5, 0.1017], ["Ga", 0.1667, 0.8333, 0.1017], ["Ga", 0.0, 0.0, 0.1017], ["Ga", 0.1667, 0.3333, 0.1017], ["Ga", 0.3333, 0.6667, 0.1017], ["Ga", 0.3333, 0.1667, 0.1017], ["Ga", 0.5, 0.5, 0.1017], ["Ga", 0.6667, 0.8333, 0.1017], ["Ga", 0.5, 0.0, 0.1017], ["Ga", 0.6667, 0.3333, 0.1017], ["Ga", 0.8333, 0.6667, 0.1017], ["Ga", 0.8333, 0.1667, 0.1017], ["N", 0.1667, 0.6667, 0.1142], ["N", 0.3333, 1.0, 0.1142], ["N", 0.1667, 0.1667, 0.1142], ["N", 0.3333, 0.5, 0.1142], ["N", 0.5, 0.8333, 0.1142], ["N", 0.5, 0.3333, 0.1142], ["N", 0.6667, 0.6667, 0.1142], ["N", 0.8333, 1.0, 0.1142], ["N", 0.6667, 0.1667, 0.1142], ["N", 0.8333, 0.5, 0.1142], ["N", 0.0, 0.8333, 0.1142], ["N", 1.0, 0.3333, 0.1142], ["Ga", 0.1667, 0.6667, 0.1525], ["Ga", 0.3333, 1.0, 0.1525], ["Ga", 0.1667, 0.1667, 0.1525], ["Ga", 0.3333, 0.5, 0.1525], ["Ga", 0.5, 0.8333, 0.1525], ["Ga", 0.5, 0.3333, 0.1525], ["Ga", 0.6667, 0.6667, 0.1525], ["Ga", 0.8333, 1.0, 0.1525], ["Ga", 0.6667, 0.1667, 0.1525], ["Ga", 0.8333, 0.5, 0.1525], ["Ga", 0.0, 0.8333, 0.1525], ["Ga", 1.0, 0.3333, 0.1525], ["N", 0.0, 0.5, 0.165], ["N", 0.1667, 0.8333, 0.165], ["N", 0.0, 0.0, 0.165], ["N", 0.1667, 0.3333, 0.165], ["N", 0.3333, 0.6667, 0.165], ["N", 0.3333, 0.1667, 0.165], ["N", 0.5, 0.5, 0.165], ["N", 0.6667, 0.8333, 0.165], ["N", 0.5, 0.0, 0.165], ["N", 0.6667, 0.3333, 0.165], ["N", 0.8333, 0.6667, 0.165], ["N", 0.8333, 0.1667, 0.165], ["Ga", 0.0, 0.5, 0.2033], ["Ga", 0.1667, 0.8333, 0.2033], ["Ga", 0.0, 0.0, 0.2033], ["Ga", 0.1667, 0.3333, 0.2033], ["Ga", 0.3333, 0.6667, 0.2033], ["Ga", 0.3333, 0.1667, 0.2033], ["Ga", 0.5, 0.5, 0.2033], ["Ga", 0.6667, 0.8333, 0.2033], ["Ga", 0.5, 0.0, 0.2033], ["Ga", 0.6667, 0.3333, 0.2033], ["Ga", 0.8333, 0.6667, 0.2033], ["Ga", 0.8333, 0.1667, 0.2033], ["N", 0.1667, 0.6667, 0.2158], ["N", 0.3333, 1.0, 0.2158], ["N", 0.1667, 0.1667, 0.2158], ["N", 0.3333, 0.5, 0.2158], ["N", 0.5, 0.8333, 0.2158], ["N", 0.5, 0.3333, 0.2158], ["N", 0.6667, 0.6667, 0.2158], ["N", 0.8333, 1.0, 0.2158], ["N", 0.6667, 0.1667, 0.2158], ["N", 0.8333, 0.5, 0.2158], ["N", 0.0, 0.8333, 0.2158], ["N", 1.0, 0.3333, 0.2158], ["H", 0.3333, 1.0, 0.2358], ["H", 0.1667, 0.1667, 0.2358], ["H", 0.3333, 0.5, 0.2358], ["H", 0.5, 0.8333, 0.2358], ["H", 0.6667, 0.6667, 0.2358], ["H", 0.6667, 0.1667, 0.2358], ["H", 0.8333, 0.5, 0.2358], ["H", 0.0, 0.8333, 0.2358], ["H", 1.0, 0.3333, 0.2358], ["Ba", 0.5685, 0.7123, 0.9377], ["Nb", 0.0623, 0.7394, 0.8749], ["O", 0.6523, 0.0134, 0.643], ["Ba", 0.2222, 0.5005, 0.8092], ["O", 0.8576, 0.0646, 0.7505], ["Ba", 0.2039, 0.1514, 0.8258], ["Ba", 0.0134, 0.9209, 0.931], ["O", 0.2392, 0.9543, 0.7899], ["O", 0.9612, 0.472, 0.9627], ["O", 0.5882, 0.9926, 0.7694], ["O", 0.9702, 0.3542, 0.6624], ["O", 0.2897, 0.621, 0.65], ["O", 0.3427, 0.1535, 0.5844], ["Ba", 0.7253, 0.2158, 0.6763], ["O", 0.6128, 0.2938, 0.8166], ["O", 0.2054, 0.553, 0.7135], ["Ba", 0.0133, 0.7392, 0.8029], ["O", 0.0514, 0.0602, 0.5872], ["Ba", 0.8314, 0.1437, 0.9329], ["O", 0.7802, 0.1062, 0.5862], ["Ba", 0.1654, 0.5671, 0.931], ["O", 0.6633, 0.8658, 0.7218], ["O", 0.5946, 0.3665, 0.6617], ["Nb", 0.634, 0.5221, 0.6838], ["O", 0.4956, 0.4818, 0.9631], ["Ba", 0.4046, 0.1621, 0.7014], ["O", 0.0577, 0.2745, 0.8375], ["O", 0.1623, 0.2968, 0.7778], ["O", 0.0543, 0.5589, 0.7734], ["O", 0.5599, 0.7613, 0.8819], ["Ba", 0.3515, 0.6194, 0.6051], ["Ba", 0.5052, 0.7769, 0.6792], ["O", 0.9877, 0.6776, 0.6332], ["O", 0.4043, 0.9155, 0.8589], ["O", 0.0901, 0.894, 0.8558], ["O", 0.413, 0.6463, 0.7731], ["O", 0.9552, 0.0437, 0.9663], ["O", 0.5842, 0.3948, 0.7157], ["Ba", 0.7844, 0.4849, 0.9303], ["Ba", 0.2145, 0.3755, 0.6765], ["O", 0.8244, 0.698, 0.9602], ["Ba", 0.1027, 0.0533, 0.7623], ["O", 0.7716, 0.228, 0.7263], ["Ba", 0.1, 0.2596, 0.8851], ["Ba", 0.8336, 0.8641, 0.8578], ["O", 0.2224, 0.1815, 0.9218], ["O", 0.8861, 0.6783, 0.8897], ["Nb", 0.0063, 0.69, 0.5984], ["Ba", 0.2968, 0.7487, 0.7501], ["O", 0.0473, 0.6064, 0.8507], ["Ba", 0.814, 0.5175, 0.7431], ["Ba", 0.6973, 0.7917, 0.7763], ["O", 0.8211, 0.6243, 0.6968], ["Ba", 0.9295, 0.3192, 0.6127], ["O", 0.2401, 0.2474, 0.6312], ["Ba", 0.4002, 0.4543, 0.745], ["Ba", 0.0308, 0.3513, 0.7431], ["Ba", 0.625, 0.4871, 0.6154], ["Nb", 0.5987, 0.4523, 0.8101], ["Ba", 0.8919, 0.8828, 0.7105], ["O", 0.8413, 0.6752, 0.5849], ["Nb", 0.564, 0.9287, 0.8731], ["O", 0.1791, 0.3473, 0.9634], ["O", 0.6896, 0.3283, 0.5884], ["O", 0.3876, 0.838, 0.5736], ["O", 0.149, 0.3449, 0.5851], ["O", 0.1756, 0.7856, 0.9045], ["O", 0.9002, 0.0133, 0.9011], ["O", 0.9143, 0.9492, 0.8084], ["Ba", 0.0834, 0.6054, 0.675], ["O", 0.1527, 0.851, 0.5855], ["O", 0.6943, 0.0204, 0.8463], ["Nb", 0.23, 0.2286, 0.5964], ["O", 0.3585, 0.1973, 0.9642], ["O", 0.6139, 0.7658, 0.5855], ["O", 0.942, 0.3746, 0.9053], ["O", 0.6031, 0.0407, 0.9022], ["Nb", 0.6749, 0.0345, 0.7368], ["Ba", 0.8083, 0.3556, 0.8645], ["O", 0.6269, 0.5082, 0.775], ["O", 0.3609, 0.4695, 0.9183], ["O", 0.3118, 0.2382, 0.8676], ["O", 0.0322, 0.5449, 0.5845], ["O", 0.1969, 0.1675, 0.715], ["O", 0.4748, 0.5346, 0.6945], ["O", 0.6642, 0.6589, 0.6559], ["O", 0.4152, 0.4246, 0.5851], ["O", 0.9029, 0.7813, 0.7517], ["Ba", 0.5041, 0.4759, 0.8739], ["O", 0.6156, 0.3488, 0.8933], ["Ba", 0.8759, 0.148, 0.805], ["Ba", 0.7933, 0.9193, 0.6166], ["Ba", 0.4641, 0.0223, 0.8103], ["O", 0.6651, 0.0016, 0.9778], ["O", 0.3724, 0.6989, 0.964], ["Nb", 0.3158, 0.3294, 0.9448], ["Ba", 0.5336, 0.0605, 0.6058], ["Ba", 0.3876, 0.1062, 0.8957], ["O", 0.4277, 0.4248, 0.8205], ["O", 0.5178, 0.998, 0.7124], ["O", 0.7299, 0.5998, 0.8299]]}, "structure_after_r2scan": {"lattice_angstrom": [[9.567, 5.524, 0.0], [-9.567, 5.524, 0.0], [0.0, 0.0, 51.096]], "sites_fractional": [["Ga", 0.0011, 0.502, 0.5477], ["Ga", 0.1714, 0.8392, 0.549], ["Ga", 0.0077, 0.0087, 0.5512], ["Ga", 0.1621, 0.3418, 0.5484], ["Ga", 0.3436, 0.693, 0.5463], ["Ga", 0.3423, 0.1669, 0.5478], ["Ga", 0.4869, 0.4902, 0.5511], ["Ga", 0.6613, 0.8213, 0.5514], ["Ga", 0.4894, 0.9786, 0.5462], ["Ga", 0.6691, 0.3305, 0.5528], ["Ga", 0.8298, 0.6662, 0.548], ["Ga", 0.8195, 0.1504, 0.5516], ["N", 0.1658, 0.6704, 0.5358], ["N", 0.3327, 0.999, 0.5351], ["N", 0.174, 0.176, 0.5372], ["N", 0.3306, 0.5109, 0.5375], ["N", 0.5152, 0.8338, 0.5323], ["N", 0.5057, 0.3351, 0.537], ["N", 0.6592, 0.655, 0.5373], ["N", 0.8337, 0.992, 0.5381], ["N", 0.6574, 0.1583, 0.5379], ["N", 0.833, 0.4992, 0.5371], ["N", 0.0006, 0.8373, 0.5375], ["N", 0.9884, 0.3275, 0.5375], ["Ga", 0.1663, 0.6673, 0.4977], ["Ga", 0.333, 1.0, 0.4975], ["Ga", 0.1673, 0.1674, 0.4987], ["Ga", 0.3339, 0.5018, 0.4988], ["Ga", 0.5027, 0.8337, 0.496], ["Ga", 0.5022, 0.3345, 0.499], ["Ga", 0.6648, 0.6654, 0.499], ["Ga", 0.8327, 0.9981, 0.4996], ["Ga", 0.6659, 0.1663, 0.4993], ["Ga", 0.8321, 0.4992, 0.4987], ["Ga", 1.0, 0.8346, 0.4989], ["Ga", 0.9975, 0.3316, 0.4987], ["N", 0.0, 0.5, 0.4858], ["N", 0.1667, 0.8333, 0.4858], ["N", 0.0, 0.0, 0.4858], ["N", 0.1667, 0.3333, 0.4858], ["N", 0.3333, 0.6667, 0.4858], ["N", 0.3333, 0.1667, 0.4858], ["N", 0.5, 0.5, 0.4858], ["N", 0.6667, 0.8333, 0.4858], ["N", 0.5, 0.0, 0.4858], ["N", 0.6667, 0.3333, 0.4858], ["N", 0.8333, 0.6667, 0.4858], ["N", 0.8333, 0.1667, 0.4858], ["Ga", 0.0, 0.5, 0.4475], ["Ga", 0.1667, 0.8333, 0.4475], ["Ga", 0.0, 0.0, 0.4475], ["Ga", 0.1667, 0.3333, 0.4475], ["Ga", 0.3333, 0.6667, 0.4475], ["Ga", 0.3333, 0.1667, 0.4475], ["Ga", 0.5, 0.5, 0.4475], ["Ga", 0.6667, 0.8333, 0.4475], ["Ga", 0.5, 0.0, 0.4475], ["Ga", 0.6667, 0.3333, 0.4475], ["Ga", 0.8333, 0.6667, 0.4475], ["Ga", 0.8333, 0.1667, 0.4475], ["N", 0.1667, 0.6667, 0.4349], ["N", 0.3333, 1.0, 0.4349], ["N", 0.1667, 0.1667, 0.4349], ["N", 0.3333, 0.5, 0.4349], ["N", 0.5, 0.8333, 0.4349], ["N", 0.5, 0.3333, 0.4349], ["N", 0.6667, 0.6667, 0.4349], ["N", 0.8333, 1.0, 0.4349], ["N", 0.6667, 0.1667, 0.4349], ["N", 0.8333, 0.5, 0.4349], ["N", 0.0, 0.8333, 0.4349], ["N", 1.0, 0.3333, 0.4349], ["Ga", 0.1667, 0.6667, 0.3966], ["Ga", 0.3333, 1.0, 0.3966], ["Ga", 0.1667, 0.1667, 0.3966], ["Ga", 0.3333, 0.5, 0.3966], ["Ga", 0.5, 0.8333, 0.3966], ["Ga", 0.5, 0.3333, 0.3966], ["Ga", 0.6667, 0.6667, 0.3966], ["Ga", 0.8333, 1.0, 0.3966], ["Ga", 0.6667, 0.1667, 0.3966], ["Ga", 0.8333, 0.5, 0.3966], ["Ga", 0.0, 0.8333, 0.3966], ["Ga", 1.0, 0.3333, 0.3966], ["N", 0.0, 0.5, 0.3841], ["N", 0.1667, 0.8333, 0.3841], ["N", 0.0, 0.0, 0.3841], ["N", 0.1667, 0.3333, 0.3841], ["N", 0.3333, 0.6667, 0.3841], ["N", 0.3333, 0.1667, 0.3841], ["N", 0.5, 0.5, 0.3841], ["N", 0.6667, 0.8333, 0.3841], ["N", 0.5, 0.0, 0.3841], ["N", 0.6667, 0.3333, 0.3841], ["N", 0.8333, 0.6667, 0.3841], ["N", 0.8333, 0.1667, 0.3841], ["Ga", 0.0, 0.5, 0.3458], ["Ga", 0.1667, 0.8333, 0.3458], ["Ga", 0.0, 0.0, 0.3458], ["Ga", 0.1667, 0.3333, 0.3458], ["Ga", 0.3333, 0.6667, 0.3458], ["Ga", 0.3333, 0.1667, 0.3458], ["Ga", 0.5, 0.5, 0.3458], ["Ga", 0.6667, 0.8333, 0.3458], ["Ga", 0.5, 0.0, 0.3458], ["Ga", 0.6667, 0.3333, 0.3458], ["Ga", 0.8333, 0.6667, 0.3458], ["Ga", 0.8333, 0.1667, 0.3458], ["N", 0.1667, 0.6667, 0.3333], ["N", 0.3333, 1.0, 0.3333], ["N", 0.1667, 0.1667, 0.3333], ["N", 0.3333, 0.5, 0.3333], ["N", 0.5, 0.8333, 0.3333], ["N", 0.5, 0.3333, 0.3333], ["N", 0.6667, 0.6667, 0.3333], ["N", 0.8333, 1.0, 0.3333], ["N", 0.6667, 0.1667, 0.3333], ["N", 0.8333, 0.5, 0.3333], ["N", 0.0, 0.8333, 0.3333], ["N", 1.0, 0.3333, 0.3333], ["H", 0.3333, 1.0, 0.3133], ["H", 0.1667, 0.1667, 0.3133], ["H", 0.3333, 0.5, 0.3133], ["H", 0.5, 0.8333, 0.3133], ["H", 0.6667, 0.6667, 0.3133], ["H", 0.6667, 0.1667, 0.3133], ["H", 0.8333, 0.5, 0.3133], ["H", 0.0, 0.8333, 0.3133], ["H", 1.0, 0.3333, 0.3133], ["Ga", 0.995, 0.4946, 0.9972], ["Ga", 0.1684, 0.831, 0.0057], ["Ga", 0.9977, 0.0047, 0.9979], ["Ga", 0.1651, 0.3297, 0.9992], ["Ga", 0.3392, 0.6661, 0.9976], ["Ga", 0.3398, 0.1686, 0.9992], ["Ga", 0.4982, 0.5005, 0.9984], ["Ga", 0.6686, 0.8509, 0.0016], ["Ga", 0.5178, 0.9984, 0.0001], ["Ga", 0.6669, 0.3405, 0.0073], ["Ga", 0.8297, 0.6717, 0.9945], ["Ga", 0.8208, 0.1501, 0.0012], ["N", 0.1663, 0.6615, 0.0114], ["N", 0.3424, 0.999, 0.0106], ["N", 0.1704, 0.1649, 0.0119], ["N", 0.3307, 0.4972, 0.0122], ["N", 0.4955, 0.8293, 0.0145], ["N", 0.4996, 0.337, 0.0139], ["N", 0.6654, 0.6742, 0.0102], ["N", 0.8376, 0.9999, 0.0156], ["N", 0.6672, 0.1741, 0.014], ["N", 0.8349, 0.5085, 0.0117], ["N", 0.0011, 0.8347, 0.0108], ["N", 0.9933, 0.3248, 0.0108], ["Ga", 0.1674, 0.6639, 0.0504], ["Ga", 0.3363, 0.0017, 0.0506], ["Ga", 0.1663, 0.1664, 0.0499], ["Ga", 0.3331, 0.4997, 0.05], ["Ga", 0.4989, 0.8318, 0.0515], ["Ga", 0.4981, 0.3343, 0.0517], ["Ga", 0.6665, 0.6677, 0.0493], ["Ga", 0.8341, 0.9997, 0.0522], ["Ga", 0.667, 0.1665, 0.0521], ["Ga", 0.8363, 0.5042, 0.0505], ["Ga", 0.9975, 0.8338, 0.05], ["Ga", 0.9995, 0.3319, 0.0497], ["N", 0.0, 0.5, 0.0634], ["N", 0.1667, 0.8333, 0.0634], ["N", 0.0, 0.0, 0.0634], ["N", 0.1667, 0.3333, 0.0634], ["N", 0.3333, 0.6667, 0.0634], ["N", 0.3333, 0.1667, 0.0634], ["N", 0.5, 0.5, 0.0634], ["N", 0.6667, 0.8333, 0.0634], ["N", 0.5, 0.0, 0.0634], ["N", 0.6667, 0.3333, 0.0634], ["N", 0.8333, 0.6667, 0.0634], ["N", 0.8333, 0.1667, 0.0634], ["Ga", 0.0, 0.5, 0.1017], ["Ga", 0.1667, 0.8333, 0.1017], ["Ga", 0.0, 0.0, 0.1017], ["Ga", 0.1667, 0.3333, 0.1017], ["Ga", 0.3333, 0.6667, 0.1017], ["Ga", 0.3333, 0.1667, 0.1017], ["Ga", 0.5, 0.5, 0.1017], ["Ga", 0.6667, 0.8333, 0.1017], ["Ga", 0.5, 0.0, 0.1017], ["Ga", 0.6667, 0.3333, 0.1017], ["Ga", 0.8333, 0.6667, 0.1017], ["Ga", 0.8333, 0.1667, 0.1017], ["N", 0.1667, 0.6667, 0.1142], ["N", 0.3333, 1.0, 0.1142], ["N", 0.1667, 0.1667, 0.1142], ["N", 0.3333, 0.5, 0.1142], ["N", 0.5, 0.8333, 0.1142], ["N", 0.5, 0.3333, 0.1142], ["N", 0.6667, 0.6667, 0.1142], ["N", 0.8333, 1.0, 0.1142], ["N", 0.6667, 0.1667, 0.1142], ["N", 0.8333, 0.5, 0.1142], ["N", 0.0, 0.8333, 0.1142], ["N", 1.0, 0.3333, 0.1142], ["Ga", 0.1667, 0.6667, 0.1525], ["Ga", 0.3333, 1.0, 0.1525], ["Ga", 0.1667, 0.1667, 0.1525], ["Ga", 0.3333, 0.5, 0.1525], ["Ga", 0.5, 0.8333, 0.1525], ["Ga", 0.5, 0.3333, 0.1525], ["Ga", 0.6667, 0.6667, 0.1525], ["Ga", 0.8333, 1.0, 0.1525], ["Ga", 0.6667, 0.1667, 0.1525], ["Ga", 0.8333, 0.5, 0.1525], ["Ga", 0.0, 0.8333, 0.1525], ["Ga", 1.0, 0.3333, 0.1525], ["N", 0.0, 0.5, 0.165], ["N", 0.1667, 0.8333, 0.165], ["N", 0.0, 0.0, 0.165], ["N", 0.1667, 0.3333, 0.165], ["N", 0.3333, 0.6667, 0.165], ["N", 0.3333, 0.1667, 0.165], ["N", 0.5, 0.5, 0.165], ["N", 0.6667, 0.8333, 0.165], ["N", 0.5, 0.0, 0.165], ["N", 0.6667, 0.3333, 0.165], ["N", 0.8333, 0.6667, 0.165], ["N", 0.8333, 0.1667, 0.165], ["Ga", 0.0, 0.5, 0.2033], ["Ga", 0.1667, 0.8333, 0.2033], ["Ga", 0.0, 0.0, 0.2033], ["Ga", 0.1667, 0.3333, 0.2033], ["Ga", 0.3333, 0.6667, 0.2033], ["Ga", 0.3333, 0.1667, 0.2033], ["Ga", 0.5, 0.5, 0.2033], ["Ga", 0.6667, 0.8333, 0.2033], ["Ga", 0.5, 0.0, 0.2033], ["Ga", 0.6667, 0.3333, 0.2033], ["Ga", 0.8333, 0.6667, 0.2033], ["Ga", 0.8333, 0.1667, 0.2033], ["N", 0.1667, 0.6667, 0.2158], ["N", 0.3333, 1.0, 0.2158], ["N", 0.1667, 0.1667, 0.2158], ["N", 0.3333, 0.5, 0.2158], ["N", 0.5, 0.8333, 0.2158], ["N", 0.5, 0.3333, 0.2158], ["N", 0.6667, 0.6667, 0.2158], ["N", 0.8333, 1.0, 0.2158], ["N", 0.6667, 0.1667, 0.2158], ["N", 0.8333, 0.5, 0.2158], ["N", 0.0, 0.8333, 0.2158], ["N", 1.0, 0.3333, 0.2158], ["H", 0.3333, 1.0, 0.2358], ["H", 0.1667, 0.1667, 0.2358], ["H", 0.3333, 0.5, 0.2358], ["H", 0.5, 0.8333, 0.2358], ["H", 0.6667, 0.6667, 0.2358], ["H", 0.6667, 0.1667, 0.2358], ["H", 0.8333, 0.5, 0.2358], ["H", 0.0, 0.8333, 0.2358], ["H", 1.0, 0.3333, 0.2358], ["Ba", 0.5719, 0.6914, 0.9348], ["Nb", 0.091, 0.725, 0.8741], ["O", 0.6566, 0.0116, 0.6426], ["Ba", 0.22, 0.4777, 0.8095], ["O", 0.8682, 0.0504, 0.754], ["Ba", 0.205, 0.1226, 0.8243], ["Ba", 0.0179, 0.8888, 0.9307], ["O", 0.2512, 0.941, 0.79], ["O", 0.9784, 0.4815, 0.9627], ["O", 0.593, 0.9624, 0.7684], ["O", 0.9771, 0.3415, 0.6623], ["O", 0.3007, 0.6088, 0.6505], ["O", 0.3413, 0.1516, 0.5842], ["Ba", 0.7316, 0.206, 0.6783], ["O", 0.6811, 0.2666, 0.8134], ["O", 0.205, 0.5436, 0.7129], ["Ba", 0.0309, 0.7238, 0.803], ["O", 0.0498, 0.0597, 0.587], ["Ba", 0.8309, 0.1092, 0.9304], ["O", 0.7809, 0.1068, 0.5861], ["Ba", 0.1731, 0.5455, 0.9296], ["O", 0.6964, 0.8653, 0.7196], ["O", 0.5831, 0.3459, 0.6614], ["Nb", 0.6361, 0.4981, 0.6853], ["O", 0.493, 0.4691, 0.9635], ["Ba", 0.4091, 0.1384, 0.7012], ["O", 0.0598, 0.2534, 0.8377], ["O", 0.1755, 0.2724, 0.7791], ["O", 0.0782, 0.5418, 0.7752], ["O", 0.5532, 0.7163, 0.8802], ["Ba", 0.35, 0.6186, 0.6056], ["Ba", 0.5128, 0.759, 0.6813], ["O", 0.9976, 0.677, 0.6336], ["O", 0.4056, 0.8834, 0.8579], ["O", 0.1012, 0.8704, 0.8546], ["O", 0.4278, 0.6139, 0.7735], ["O", 0.9511, 0.0131, 0.9649], ["O", 0.6006, 0.3666, 0.7156], ["Ba", 0.7943, 0.4637, 0.9286], ["Ba", 0.2256, 0.3663, 0.6782], ["O", 0.8185, 0.6758, 0.9595], ["Ba", 0.1062, 0.0273, 0.7605], ["O", 0.7918, 0.214, 0.727], ["Ba", 0.1036, 0.2249, 0.8845], ["Ba", 0.8359, 0.823, 0.8569], ["O", 0.2233, 0.154, 0.9235], ["O", 0.9125, 0.648, 0.8889], ["Nb", 0.0051, 0.6865, 0.5988], ["Ba", 0.315, 0.7264, 0.7506], ["O", 0.0834, 0.5923, 0.8507], ["Ba", 0.8451, 0.5021, 0.741], ["Ba", 0.7162, 0.77, 0.7731], ["O", 0.8307, 0.5947, 0.6946], ["Ba", 0.9321, 0.3162, 0.6138], ["O", 0.2384, 0.2429, 0.6311], ["Ba", 0.4223, 0.4157, 0.7511], ["Ba", 0.0506, 0.3307, 0.7439], ["Ba", 0.6201, 0.4824, 0.6167], ["Nb", 0.6436, 0.4131, 0.8094], ["Ba", 0.9082, 0.8569, 0.7048], ["O", 0.8391, 0.6714, 0.5854], ["Nb", 0.5607, 0.8862, 0.8723], ["O", 0.1813, 0.33, 0.963], ["O", 0.6862, 0.3276, 0.5883], ["O", 0.3901, 0.8403, 0.5739], ["O", 0.1486, 0.3436, 0.585], ["O", 0.1994, 0.778, 0.9046], ["O", 0.8989, 0.9692, 0.9008], ["O", 0.9185, 0.911, 0.8083], ["Ba", 0.0872, 0.5923, 0.6752], ["O", 0.1513, 0.8471, 0.5856], ["O", 0.6953, 0.9753, 0.8464], ["Nb", 0.2295, 0.2275, 0.5964], ["O", 0.3756, 0.1876, 0.9645], ["O", 0.6138, 0.766, 0.5854], ["O", 0.9517, 0.3482, 0.9061], ["O", 0.5968, 0.9864, 0.903], ["Nb", 0.693, 0.02, 0.7369], ["Ba", 0.8386, 0.3574, 0.8631], ["O", 0.6781, 0.4966, 0.7764], ["O", 0.365, 0.4409, 0.9173], ["O", 0.3127, 0.2075, 0.8675], ["O", 0.0292, 0.5409, 0.5846], ["O", 0.202, 0.1477, 0.7137], ["O", 0.4875, 0.5177, 0.6997], ["O", 0.6647, 0.6418, 0.6586], ["O", 0.4145, 0.4233, 0.585], ["O", 0.9224, 0.7664, 0.7469], ["Ba", 0.5097, 0.4406, 0.8708], ["O", 0.625, 0.3222, 0.8927], ["Ba", 0.8731, 0.1161, 0.8058], ["Ba", 0.7927, 0.92, 0.6167], ["Ba", 0.4773, 0.0017, 0.8097], ["O", 0.6698, 0.0064, 0.9775], ["O", 0.3814, 0.6904, 0.9635], ["Nb", 0.3184, 0.309, 0.9446], ["Ba", 0.5361, 0.063, 0.6067], ["Ba", 0.3973, 0.0793, 0.8959], ["O", 0.4604, 0.3531, 0.8165], ["O", 0.535, 0.9838, 0.7124], ["O", 0.7485, 0.5466, 0.8343]]}, "definitions": "The barrier for holes is the channel's valence edge less the insulator's, and that for electrons is the insulator's conduction edge less the channel's. By our own rule, the glass's valence edge passes over one filled level for every 20 anions, which in oxides usually puts it 0.2 to 0.7 eV under the highest, and with nitrogen can put it further. Its conduction edge passes over up to as many empty levels that are spread over fewer than ten atoms.", "run_times": ["r²SCAN and HSE06 on the channel's crystal (4 atoms): 11 s on 16 vCPUs (Intel Xeon).", "melt, quench and vibrations of the glass with PET-MAD, 6 runs (92 atoms): 1,132 to 1,307 s each on 4 vCPUs (Intel Xeon).", "r²SCAN relaxation of the glass in the DFT code, 6 runs (92 atoms): 484 to 1,802 s each on 16 vCPUs (Intel Xeon).", "levels of the glass in the DFT code, once with HSE06 and twice with dielectric-dependent PBE0, 6 runs (92 atoms): 371 to 509 s each on 16 vCPUs (Intel Xeon).", "melt and quench of the insulator on the channel with PET-MAD, 10 runs (269 atoms): 1,080 to 2,506 s each on 16 vCPUs (AMD EPYC).", "r²SCAN relaxation of the stack in the DFT code, 10 runs (359 atoms): 585 to 1,638 s each on 16 vCPUs (Intel Xeon)."]}